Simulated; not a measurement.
{"material": "amorphous Ge₃₈Sn₅Se₅₇", "nominal_atomic_percent": {"Ge": 38.0, "Se": 57.0, "Sn": 5.0}, "how_its_cells_were_made": "A learned potential (a NEP) cooled 6 melts of about 100 atoms (starting temperature 1200 K) at 0.7 K/ps, under 0.3 GPa, and another, PET-MAD, annealed them. VASP, in r²SCAN+rVV10 without spin, then relaxed each glass's atoms and volume at 0 K. The melts were cooled under a load, which was chosen to bring six trial glasses near their measured densities. So fast a quench leaves more disorder than a real glass has, and the composition may really crystallise or unmix.", "cell": "Number 6 of 6. One cell's values scatter about the glass's.", "atoms_in_the_cell": {"Ge": 38, "Se": 57, "Sn": 5}, "structure": {"method": "A learned potential's quench, last relaxed in r²SCAN+rVV10 by our DFT code.", "cubic_cell_side_angstrom": 14.056, "positions_angstrom": {"Ge": [[3.93, 8.19, 5.68], [1.21, 4.49, 2.91], [8.3, 5.95, 10.47], [11.27, 6.49, 4.28], [8.34, 0.4, 1.14], [1.6, 9.13, 8.5], [3.48, 13.25, 7.54], [5.6, 8.86, 1.45], [1.81, 2.14, 3.45], [2.27, 1.52, 7.42], [1.31, 11.94, 10.33], [12.81, 12.05, 10.42], [13.95, 1.62, 0.22], [6.26, 6.23, 13.74], [11.61, 0.14, 11.92], [1.75, 6.34, 0.4], [0.39, 8.9, 12.12], [9.01, 2.96, 6.28], [2.56, 4.22, 9.54], [12.39, 3.46, 10.93], [1.91, 5.7, 12.09], [7.31, 12.1, 11.34], [11.07, 9.68, 3.02], [1.79, 13.03, 1.41], [4.59, 10.65, 3.0], [6.31, 2.78, 0.76], [10.79, 6.18, 7.4], [9.88, 2.88, 10.31], [11.85, 0.47, 7.78], [4.49, 12.8, 9.69], [11.95, 12.63, 1.63], [8.8, 4.1, 3.09], [10.27, 12.57, 9.04], [12.5, 7.57, 0.85], [1.0, 5.98, 6.36], [7.0, 13.83, 7.34], [8.93, 7.94, 1.33], [13.95, 0.67, 3.92]], "Se": [[13.1, 1.15, 9.89], [6.82, 2.02, 6.51], [6.77, 7.44, 9.46], [13.76, 1.17, 6.19], [8.76, 2.8, 0.78], [3.37, 2.17, 5.23], [5.53, 3.07, 2.93], [1.6, 11.71, 7.84], [0.54, 4.66, 8.29], [6.52, 0.08, 9.71], [4.16, 2.85, 8.61], [11.11, 9.73, 0.66], [10.74, 11.84, 3.85], [10.56, 6.21, 9.98], [2.35, 9.98, 11.41], [4.81, 8.05, 13.3], [6.22, 7.82, 5.33], [8.98, 12.74, 6.82], [10.13, 8.56, 7.07], [9.37, 0.65, 11.0], [2.74, 9.6, 4.22], [1.59, 3.39, 11.62], [0.21, 13.16, 13.68], [2.94, 6.07, 2.43], [11.84, 2.39, 13.12], [6.55, 6.61, 2.04], [10.24, 2.49, 4.37], [5.4, 10.76, 10.43], [3.95, 8.81, 7.93], [10.71, 2.75, 7.93], [0.86, 8.64, 0.44], [5.36, 12.55, 6.15], [7.58, 10.24, 1.0], [3.43, 11.43, 0.92], [13.93, 6.72, 11.39], [12.39, 9.93, 11.67], [9.94, 13.11, 0.11], [9.25, 8.38, 3.83], [7.63, 3.74, 9.99], [8.65, 5.34, 6.26], [9.05, 10.67, 10.23], [12.96, 8.2, 3.31], [2.81, 1.2, 1.47], [12.35, 11.23, 8.08], [7.95, 13.93, 3.39], [3.59, 6.17, 10.51], [10.71, 5.45, 2.14], [6.13, 0.47, 0.12], [14.01, 4.82, 0.91], [12.28, 1.11, 2.24], [13.68, 4.88, 4.7], [5.26, 4.15, 13.17], [8.45, 6.45, 12.81], [3.23, 5.84, 5.62], [0.83, 12.55, 3.54], [0.31, 8.23, 6.4], [2.76, 13.67, 11.1]], "Sn": [[12.37, 8.62, 8.72], [5.1, 0.38, 3.22], [6.09, 5.8, 7.29], [7.73, 9.68, 8.01], [7.74, 11.15, 3.65]]}}, "density": {"method": "The volume that VASP's r²SCAN+rVV10 gave after the learned potential's quench.", "known_error": "It was about 4% under the measured density in 32 chalcogenide glasses and films.", "g_per_cm3": 4.7}, "thermal_conductivity": {"method": "Calculated by the harmonic theory of Allen and Feldman, in r²SCAN+rVV10 without spin, by our plane-wave PAW DFT code. That relaxed the cell's atoms again at its volume, to 0.003 eV/Å, and found its force constants by perturbation theory, at 300 eV and Γ. They were interpolated to 4×4×4 wavevectors, with the long-ranged forces of the Born charges. A mode's diffusivity sums its couplings to the others by the heat flux, and we gave that sum's delta function a Gaussian's standard deviation of 0.4 meV, which is four spacings of the lower half of the modes. The modes have Bose–Einstein statistics, and the structure is frozen at every temperature. Anharmonicity, the long free paths of sound waves, any electrons' heat and a film's interfaces are left out.", "known_error": "It usually reads low, and it failed its check on changes. For about 35 chalcogenide glasses and films at room temperature, it gave a median of about 0.75 of the measured value, and 0.6 to 1.15 for eight in ten. Most bulk selenides read about 0.7, as did Ge₂Sb₂Te₅, the best-measured film, while one laboratory's films and two Te-rich glasses mostly read high. It followed the changes among bulk Ge–Ga–Se glasses, but among like tellurides it did worse than assuming none. Other temperatures are unchecked, and many such glasses soften or crystallise below 600 K.", "at_300_k_w_per_m_k": 0.192, "along_x_y_and_z_at_300_k_w_per_m_k": [0.189, 0.198, 0.187], "by_temperature_w_per_m_k": {"100 K": 0.169, "150 K": 0.182, "200 K": 0.187, "250 K": 0.19, "300 K": 0.192, "400 K": 0.193, "500 K": 0.194, "600 K": 0.195}}, "dielectric_response": {"method": "Perturbation theory in r²SCAN+rVV10 by our DFT code, on one shifted k-point, with the ions' part from the harmonic modes at Γ. One soft mode can dominate that part in a cell.", "known_error": "These weren't checked against measurements, and defect levels in a quenched cell's gap can inflate them. In 99 chalcogenide cells the electronic constant was a median 6% above that of a method in VASP, and the static one 9%. In this cell, the program warned that the k-points may be too few for this response.", "electronic_dielectric_constant": 9.48, "static_dielectric_constant": 19.6, "mean_born_charges_e": {"Ge": 2.31, "Se": -1.82, "Sn": 3.16}}, "run_times": ["r²SCAN+rVV10 relaxation, perturbation theory with a field and Allen–Feldman sums in our DFT code (100 atoms): 865 s on 16 vCPUs (AMD EPYC)."]}